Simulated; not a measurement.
{"formula": "Ba6In2N", "space_group": "Fm-3m", "property": "magnetic moments under pressure", "method": {"name": "r²SCAN, from cells of slightly less and more volume with the shape and atoms relaxed, at 0 K", "program": "dft", "known_error": "In our tests of r²SCAN on three strongly magnetic metals, the net moment's fall with pressure was within 12% of the measured one in two of them, but three times too small in YFe₂, and in 29 crystals whose d ln m/d ln V was 1 or more, another meta-GGA found no magnetic order in half, and typically differed by a factor of two in the rest."}, "notes": ["The remaining notes are on the crystal's structure and ground state.", "r²SCAN can give a metal moments that are too large, or that the real one lacks, and can choose the wrong order."], "values": {"log_moment_slope_with_log_volume": 0.17, "hydrostatic_bulk_modulus_GPa": 20.2}, "structure": {"cell": {"a": 11.319}, "sites": [["Ba", "24e", 0.2379, 0, 0], ["In", "8c", 0.25, 0.25, 0.25], ["N", "4a", 0, 0, 0]], "relaxed_in": "r²SCAN", "starting_structure": "a calculated one from the Alexandria database"}, "ground_state": {"method": "r²SCAN", "program": "dft", "energy_above_hull_meV_per_atom": 1, "magnetic_order": "ferromagnetic"}, "notes_on_the_results": {"notes": ["With 2% less and more volume (steps of 0.02 in ln V), and the shape and atoms relaxed, in the same magnetic order, the pressure changes by +0.42 and −0.39 GPa, which is a bulk modulus of 20.2 GPa.", "The integral of the spin density's size, which is 0.32 μB per atom, changes by −0.50% when squeezed and by +0.19% when stretched, so d ln m/d ln V is 0.17. The net moment changes by −0.014 and +0.004 μB per formula unit."]}, "run_times": {"this_property": ["r²SCAN relaxation in a fixed cell, 3 runs (9 atoms, 6×6×6 k-mesh, spin-polarised): from 15 s (2 steps) to 18 s (3 steps) on 16 vCPUs (AMD EPYC), summing to 48 s."]}}